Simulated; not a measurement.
{"formula": "Hf4SnS8", "space_group": "R-3m", "property": "orbital make-up of the electronic states", "method": {"name": "r²SCAN, with Löwdin's projections of the states", "program": "our DFT code", "known_error": "In our tests on 61 crystals, our DFT code and VASP agreed within 0.05 eV on a centre and 1 point on a share nine times in ten, but another choice of orbitals often changes a share by 10 to 60% of itself, and typically moves a centre by 0.1 eV, or by 0.3 for an early metal's d and 0.7 for a metal's p."}, "notes": ["Our DFT code projects the states on free atoms' orbitals, made orthogonal by Löwdin's method, and our own script averages over energy, so counts and shares are approximate.", "A shell's centre is the mean energy of the middle 80% of its filled states, over all its element's atoms, and its marks are the means around their 10% and 90% points. Its count includes its share of the bonds, so a formally empty shell has one too.", "Energies are from the Fermi level, and states are counted down to −17 eV. A shell may have gaps between its marks, so its centre is a mean and needn't be a level. Weight in a distant band can pull a mark far out, and the centre too.", "Densities of states are of both spins, and are converged to about 5%, except beside narrow peaks and in dips. Those at the Fermi level are averaged over about 0.1 eV, so beside a steep edge they take in its tail.", "The rest of the states lies in shells that aren't named, such as most elements' outer s, or in no orbital, as between the atoms. Most metals' empty p shells aren't projected on, so their neighbours' counts and shares take in part of that weight.", "These states are calculated without spin–orbit coupling, which would split Hf 5d and Sn 5p."], "values": {"filled_shells": {"Hf 5d": {"electrons_per_atom": 2.8, "centre_eV": null, "lower_mark_eV": null, "upper_mark_eV": -0.9}, "Sn 5s": {"electrons_per_atom": 1.9, "centre_eV": -6.8, "lower_mark_eV": -10.5, "upper_mark_eV": -2.4}, "Sn 5p": {"electrons_per_atom": 1.4, "centre_eV": null, "lower_mark_eV": null, "upper_mark_eV": -4.0}, "S 3p": {"electrons_per_atom": 4.6, "centre_eV": -4.41, "lower_mark_eV": -6.2, "upper_mark_eV": -2.8}}, "states_at_the_fermi_level_per_eV_per_atom": 0.35, "mean_states_per_eV_per_atom_in_ranges_from_the_fermi_level": {"−1.5 to 0 eV": 0.1, "−0.3 to 0 eV": 0.34, "0 to 0.3 eV": 0.35, "0 to 1.5 eV": 0.56}, "shares_at_the_fermi_level_percent": {"Hf 5d": 73, "S 3p": 17, "Sn 5p": 2, "the rest": 8}, "states_at_the_fermi_level_per_eV_per_atom_of_its_element": {"Hf 5d": 0.82, "Sn 5s": 0.021, "Sn 5p": 0.11, "S 3p": 0.096}}, "structure": {"cell": {"a": 7.2, "c": 20.687}, "sites": [["Hf", "3a", 0, 0, 0], ["Hf", "9e", 0.5, 0, 0], ["Sn", "3b", 0, 0, 0.5], ["S", "6c", 0, 0, 0.263], ["S", "18h", 0.1666, 0.8334, 0.0729]], "relaxed_in": "r²SCAN", "starting_structure": "a calculated one from the Alexandria database"}, "ground_state": {"method": "r²SCAN", "program": "our DFT code", "energy_above_hull_meV_per_atom": 108, "magnetic_order": "none"}, "notes_on_the_results": {"notes": ["Part of Hf 5d lies far down, among the s bands, which pull its lower mark down to −12.6 eV, and can pull its centre too, which comes out at −5.04 eV, so neither is given as a value.", "Part of Sn 5p lies far down, among the s bands, which pull its lower mark down to −14.5 eV, and can pull its centre too, which comes out at −7.02 eV, so neither is given as a value.", "Within 1.5 eV of the Fermi level the density of states, per eV and atom and averaged over about 0.1 eV, is highest (0.81) at +1.35 eV. Unaveraged, it is under 0.002, as in a gap or a very light band, from about −1.38 to −0.68 eV."]}, "run_times": {"this_property": ["Our DFT code, r²SCAN single point with density of states (13 atoms, 6×6×6 k-mesh, 11×11×11 k-mesh for the density of states): 33 s on 16 vCPUs (AMD EPYC)."]}}